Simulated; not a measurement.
{"series": "Ni in silicides, on a non-metal's site", "what_changes": "the host", "about": "These values are gathered from the members' own records, and the series may have further members that aren't given here. A pair of members is compared in the methods that have both. The methods disagree on it if two put it in opposite orders, each by more than any stated margin, and it's otherwise too close to tell if one is within that margin. Signs are counted likewise. A percentage is null where the mean size is within the margin. Agreement between methods doesn't show that they're right.", "quantities": [{"quantity": "the solution energy from the guest's element, with the replaced atom going to its own pure element, in eV", "methods_and_checks": [{"for": ["C49 TiSi₂ (Si site)", "TiSi (Si site)", "TiSi₂ (Si site)", "Ti₅Si₃ (Si site)", "CoSi₂ (Si site)", "ZrSi₂ (Si site)", "NbSi₂ (Si site)", "MoSi₂ (Si site)", "Mo₃Si (Si site)", "CsCl-type RuSi (Si site)", "RhSi (Si site)", "Pd₂Si (Si site)", "TaSi₂ (Si site)", "WSi₂ (Si site)", "IrSi (Si site)"], "about": "Calculated in the DFT code at 0 K, at r²SCAN's structures, which began from a learned potential's search. The other methods are single points. These solution energies haven't been checked against measurements."}, {"for": ["VSi₂ (Si site)", "CoSi (Si site)"], "about": "The other methods are single points. These solution energies haven't been checked against measurements."}], "members": [{"member": "C49 TiSi₂ (Si site)", "r²SCAN": -0.57, "PBEsol": -0.48, "RPBE": -0.62, "optB86b-vdW": -0.57}, {"member": "TiSi (Si site)", "r²SCAN": 0.88, "PBEsol": 0.98, "RPBE": 0.72, "optB86b-vdW": 0.82}, {"member": "TiSi₂ (Si site)", "r²SCAN": 1.18, "PBEsol": 1.34, "RPBE": 1.0, "optB86b-vdW": 1.09}, {"member": "Ti₅Si₃ (Si site)", "r²SCAN": 1.79, "PBEsol": 1.81, "RPBE": 1.56, "optB86b-vdW": 1.62}, {"member": "VSi₂ (Si site)"}, {"member": "CoSi (Si site)"}, {"member": "CoSi₂ (Si site)", "r²SCAN": 1.19, "PBEsol": 1.27, "RPBE": 0.98, "optB86b-vdW": 1.03}, {"member": "ZrSi₂ (Si site)", "r²SCAN": -0.14, "PBEsol": 0.07, "RPBE": -0.13, "optB86b-vdW": -0.07}, {"member": "NbSi₂ (Si site)", "r²SCAN": 1.0, "PBEsol": 1.08, "RPBE": 0.83, "optB86b-vdW": 0.87}, {"member": "MoSi₂ (Si site)", "note": "Its own record lists a doubt.", "r²SCAN": 1.62, "PBEsol": 1.65, "RPBE": 1.42, "optB86b-vdW": 1.45}, {"member": "Mo₃Si (Si site)", "r²SCAN": 1.24, "PBEsol": 1.26, "RPBE": 1.07, "optB86b-vdW": 1.05}, {"member": "CsCl-type RuSi (Si site)", "note": "Its own record lists a doubt.", "r²SCAN": 0.76, "PBEsol": 1.11, "RPBE": 0.88, "optB86b-vdW": 0.85}, {"member": "RhSi (Si site)", "r²SCAN": 2.67, "PBEsol": 2.9, "RPBE": 2.58, "optB86b-vdW": 2.68}, {"member": "Pd₂Si (Si site)", "r²SCAN": 2.01, "PBEsol": 2.55, "RPBE": 1.88, "optB86b-vdW": 2.16}, {"member": "TaSi₂ (Si site)", "r²SCAN": 0.48, "PBEsol": 0.57, "RPBE": 0.31, "optB86b-vdW": 0.37}, {"member": "WSi₂ (Si site)", "note": "Its own record lists a doubt.", "PBEsol": 1.22, "RPBE": 0.96, "optB86b-vdW": 1.01}, {"member": "IrSi (Si site)", "r²SCAN": 2.72, "PBEsol": 2.83, "RPBE": 2.6, "optB86b-vdW": 2.66}]}, {"quantity": "the migration barrier of the guest and a vacancy as a pair, along the easiest direction, in eV"}, {"quantity": "the activation energy at a fixed concentration of vacancies, in eV"}, {"quantity": "the binding energy of the lowest pair of the guest and a vacancy, positive where they attract, in eV"}]}